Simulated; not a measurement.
{"formula": "Ag2PdF7", "space_group": "C2/c", "property": "refractive index and optical absorption", "method": {"name": "r²SCAN by independent particles, moved to HSE06's gap, without excitons, local fields, phonons or spin–orbit coupling", "program": "dft", "known_error": "We have no test on magnets, and in our tests on 54 other crystals with direct gaps over 1.2 eV, it missed the refractive index measured below the gap by 3% on average."}, "notes": ["In a magnet one shift for all transitions is crude, and those within an ion's own shell, which colour many such crystals, are missing.", "The onsets share the error of HSE06's gap. We have no test on such magnets, and in our tests on 44 magnetic insulators of 3d metals HSE06 missed the measured gap by 0.7 eV on average.", "Coordinates of k are in the reciprocal axes of the conventional cell.", "The remaining notes are on the crystal's structure and ground state.", "r²SCAN can choose the wrong magnetic order, or give one to a crystal that really has none."], "caution": "The crystal's structure or ground state is in some doubt; see the notes after the results.", "structure": {"cell": {"a": 10.653, "b": 7.364, "c": 9.166, "beta": 121.81}, "sites": [["Ag", "8f", 0.1642, 0.1305, 0.2032], ["Pd", "4e", 0, 0.6798, 0.25], ["F", "4e", 0, 0.1836, 0.25], ["F", "8f", 0.0294, 0.3152, 0.9753], ["F", "8f", 0.1562, 0.1454, 0.8159], ["F", "8f", 0.1572, 0.4945, 0.8162]], "relaxed_in": "r²SCAN", "starting_structure": "a calculated one from the Alexandria database"}, "values": {"refractive_index_at_long_wavelengths": 2.43, "electronic_permittivity": 5.92, "refractive_index_at_589_nm": 2.27, "refractive_index_at_589_nm_by_polarisation": {"at 18° from a": 2.05, "at 14° from c": 2.27, "along b": 2.52}, "birefringence_at_long_wavelengths": 1.25, "birefringence_at_589_nm": 0.471, "abbe_number": null, "onset_of_direct_absorption_at_1_per_μm_eV": 1.24, "onset_above_band_gap_eV": 0.02, "onset_of_direct_absorption_at_10_per_μm_eV": 1.26, "direct_absorption_at_589_nm_per_μm": 14, "efficiency_of_an_ideal_solar_cell_0.5_μm_thick_by_direct_absorption_percent": 28.6}, "ground_state": {"method": "r²SCAN", "program": "dft", "energy_above_hull_meV_per_atom": 63, "magnetic_order": "ferromagnetic", "kind_of_order_is_decided_in_this_method": false}, "notes_on_the_results": {"notes": ["Every transition is moved up by 0.56 eV, which makes the least direct gap 1.24 eV, as in HSE06. The band gap in HSE06 is 1.21 eV, and without phonons nothing is absorbed between the two.", "The transition across r²SCAN's least direct gap, at a point near k = (0.03, 0.58, 0.44), is weak: its Kane energy 2|p|²/m is 0.19 eV, as a mean over polarisations. Several states lie at each end, and the Kane energy is summed over those at one end. No transition at that point up to 3.0 eV higher has a mean Kane energy of 1 eV. But absorption is strong just above that gap, so the transition across the least direct gap doesn't describe the edge.", "The polarisations' onsets lie close together: their spread, from where one reaches 1 per μm to where all do, is 0.04 eV.", "Up to 8 eV, the mean ε₂, smoothed by 0.1 eV, has 5 peaks, of which the lowest in energy and the most prominent are 14 at 1.4 eV, 3.9 at 2.4 eV, 2.8 at 3.9 eV and 4.0 at 7.0 eV.", "Light of 589 nm lies above the direct gap, so the index there is the real part of a complex one, which we haven't tested and which can change fast with the wavelength. The mean index doesn't rise from 656 nm to 486, where it is 1.99 and 1.44, so it has no Abbe number.", "Sunlight (AM1.5G) offers 39.3 mA/cm² above the band gap of 1.21 eV, of which a film 500 nm thick on a mirror, with no reflection at its front, absorbs 34.0. With only the radiative loss of a perfect absorber with that gap, a film's efficiency would be 28.6%.", "The remaining notes are on the crystal's structure and ground state.", "The magnetic order is undecided, since the lowest states are too close to rank with confidence.", "Where a spin is spread over several atoms, as here, the gap in r²SCAN was typically about half of HSE06's in our tests."]}, "run_times": {"this_property": ["HSE06 single point with band energies (20 atoms, 36 k-points, bands at 5 k-points, spin-polarised): 49 s on 16 vCPUs (AMD EPYC).", "r²SCAN single point with independent-particle optics (20 atoms, 128 k-points, 64-point k-mesh for the optics, 180 bands, k·p interpolation between the k-points, spin-polarised): 61 s on 16 vCPUs (AMD EPYC).", "r²SCAN single point with independent-particle optics (20 atoms, 128 k-points, 1 k-point for the optics, 37 empty bands, spin-polarised): 51 s on 16 vCPUs (AMD EPYC).", "Together these used 43 vCPU-minutes."]}}